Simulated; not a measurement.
{"formula": "Ce2Ru3Ge5", "space_group": "Ibam", "property": "electric field gradients and quadrupole couplings", "method": {"name": "r²SCAN", "program": "dft", "known_error": "In our tests on 74 crystals, none a known magnet or with a U, 83 quadrupole couplings lay typically 10% from the measured ones, but small ones can be far off, and in four salts with nearly degenerate d orbitals Fe's Mössbauer splittings were mostly 1.6 to 3 times too large."}, "notes": ["The gradients are for atoms at rest. Vzz is the tensor's principal value of largest size. A coupling is the size of eQVzz/h, for the isotope's tabulated quadrupole moment Q (Stone, IAEA, INDC(NDS)-0833, 2021). A site's number counts its element's sites in the structure's order.", "Spin–orbit coupling is left out, which can move the gradients at and beside Ce. In our tests it moved some heavy elements' by next to nothing, and Bi's in Bi₂Se₃ by over half.", "The gradients are those of the magnetic state, whose order, uneven filling of the orbitals or slight distortion can give a site a gradient or an asymmetry that the structure's symmetry forbids. Where it makes a site's atoms differ, the largest is given. An NQR line leaves out the hyperfine field of that order, which would split it.", "The remaining notes are on the crystal's structure and ground state.", "r²SCAN leaves the 4f electron of trivalent Ce at the Fermi level, which can make an insulator a metal. A partly filled 4f shell has several states in r²SCAN, and a calculation can end in one that is up to 0.1 eV per atom above the lowest.", "r²SCAN can give a metal moments that are too large, or that the real one lacks, and can choose the wrong order."], "caution": "Some of these results are doubtful; see the notes after them.", "structure": {"cell": {"a": 9.968, "b": 12.425, "c": 5.878}, "sites": [["Ce", "8j", 0.23, 0.3637, 0], ["Ru", "4a", 0, 0, 0.25], ["Ru", "8j", 0.0957, 0.646, 0], ["Ge", "4b", 0.5, 0, 0.25], ["Ge", "8g", 0, 0.2108, 0.25], ["Ge", "8j", 0.1685, 0.0918, 0]], "relaxed_in": "r²SCAN", "starting_structure": "a calculated one from the Open Quantum Materials Database"}, "values": {"sites": {"Ce": {"Vzz_1e21_V_per_m2": null}, "Ru1": {"Vzz_1e21_V_per_m2": 4.85, "asymmetry": 0.47, "isotope": "101Ru", "quadrupole_coupling_size_MHz": 53.9, "highest_NQR_line_MHz": 15.6}, "Ru2": {"Vzz_1e21_V_per_m2": -4.21, "asymmetry": 0.55, "isotope": "101Ru", "quadrupole_coupling_size_MHz": 46.9, "highest_NQR_line_MHz": 13.3}, "Ge1": {"Vzz_1e21_V_per_m2": -12.6, "asymmetry": 0.68, "Vzz_axis": "along b", "isotope": "73Ge", "quadrupole_coupling_size_MHz": 59.8, "highest_NQR_line_MHz": 9.58}, "Ge2": {"Vzz_1e21_V_per_m2": 10.7, "asymmetry": 0.43, "Vzz_axis": "at 68° to its shortest bond (to Ru)", "isotope": "73Ge", "quadrupole_coupling_size_MHz": 50.6, "highest_NQR_line_MHz": 8.3}, "Ge3": {"Vzz_1e21_V_per_m2": -12.9, "asymmetry": 0.51, "Vzz_axis": "at 21° to its shortest bond (to Ru)", "isotope": "73Ge", "quadrupole_coupling_size_MHz": 61.2, "highest_NQR_line_MHz": 9.97}}}, "ground_state": {"method": "r²SCAN", "program": "dft", "energy_above_hull_meV_per_atom": 0, "magnetic_order": "antiferromagnetic"}, "notes_on_the_results": {"notes": ["In 10²¹ V/m², Vzz comes out as +3.21 (asymmetry 0.98) at Ce. That isn't given as a value, since the f shell may be partly filled, and this calculation can't be relied on for which of its orbitals are filled.", "By Löwdin's projections, Ge1's p orbital along the axis of Vzz holds 1.03 electrons, and the two across it 0.85 each on average; Ge2's p orbital along the axis of Vzz holds 0.80 electrons, and the two across it 0.97 each on average; Ge3's p orbital along the axis of Vzz holds 1.05 electrons, and the two across it 0.86 each on average. These counts move charge from anions to cations, so they compare only between sites with like neighbours, and to about 0.03 electron. In our tests an imbalance of under 0.2 electron followed the gradient poorly.", "At Ru1 and Ru2, a coarser mesh of k-points may change the gradient by up to a quarter, or by 0.04 × 10²¹ V/m² where it is small.", "Where the asymmetry is near 1, Vzz's sign and axis say little.", "The remaining notes are on the crystal's structure and ground state.", "Learned potentials relaxed some other structures of this formula and put them higher, and DFT didn't calculate them, so one may still be lower."]}, "run_times": {"this_property": ["r²SCAN single point with electric field gradients, 2 runs (40 atoms, spin-polarised): 8.1 min (90 k-points) and 14 min (144 k-points) on 16 vCPUs (AMD EPYC).", "r²SCAN single point (40 atoms, 144 k-points, spin-polarised): 23 min on 16 vCPUs (AMD EPYC).", "Together these used 12 vCPU-hours."]}}